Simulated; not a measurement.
{"formula": "LaTiF6", "space_group": "Immm", "property": "refractive index and optical absorption", "method": {"name": "r²SCAN+U by independent particles, moved to HSE06's gap, without excitons, local fields, phonons or spin–orbit coupling", "program": "dft", "known_error": "We have no test on magnets, and in our tests on 54 other crystals with direct gaps over 1.2 eV, it missed the refractive index measured below the gap by 3% on average."}, "notes": ["In a magnet one shift for all transitions is crude, and those within an ion's own shell, which colour many such crystals, are missing. r²SCAN+U misplaces the f levels of La, so the transitions from or to them are unreliable.", "The onsets share the error of HSE06's gap. In our tests on 44 magnetic insulators of 3d metals, HSE06 missed the measured gap, mostly an edge of absorption, by 0.7 eV on average, and was usually too wide.", "Coordinates of k are in the reciprocal axes of the conventional cell.", "The remaining notes are on the crystal's structure and ground state.", "In our tests on five chlorides and bromides, the gap in r²SCAN with a U was up to 1.5 eV too narrow. We have tested no fluoride, whose gap may be several eV too narrow.", "r²SCAN+U can choose the wrong magnetic order, or give one to a crystal that really has none.", "A U can give moments to a compound with one d electron that really has none, as it does the metal SrVO₃, and VO₂, whose ions really pair.", "With a U, an order of the d orbitals can distort a crystal far more than it really does."], "caution": "The crystal's structure or ground state is in some doubt; see the notes after the results.", "structure": {"cell": {"a": 6.021, "b": 6.168, "c": 8.638}, "sites": [["La", "2a", 0, 0, 0], ["Ti", "2c", 0.5, 0.5, 0], ["F", "4i", 0, 0, 0.2683], ["F", "8n", 0.2746, 0.269, 0]], "relaxed_in": "r²SCAN+U (U = 1.4 eV on Ti)", "starting_structure": "a calculated one from the Alexandria database"}, "values": {"refractive_index_at_long_wavelengths": 1.42, "electronic_permittivity": 2.02, "refractive_index_at_589_nm": 1.43, "birefringence_at_long_wavelengths": 0.004, "birefringence_at_589_nm": 0.006, "abbe_number": 51, "onset_of_direct_absorption_at_1_per_μm_eV": 3.31, "onset_above_band_gap_eV": 0.21, "onset_of_direct_absorption_at_10_per_μm_eV": 5.99, "direct_absorption_at_589_nm_per_μm": 0, "efficiency_of_an_ideal_solar_cell_0.5_μm_thick_by_direct_absorption_percent": 0.5}, "ground_state": {"method": "r²SCAN+U", "program": "dft", "energy_above_hull_meV_per_atom": 99, "magnetic_order": "ferromagnetic", "kind_of_order_is_decided_in_this_method": false}, "notes_on_the_results": {"notes": ["Every transition is moved up by 1.26 eV, which makes the least direct gap 3.13 eV, as in HSE06. The band gap in HSE06 is 3.10 eV, and without phonons nothing is absorbed between the two.", "The transition across r²SCAN+U's least direct gap, at the zone-boundary point k = (0, 0, 1), is forbidden or nearly so: its Kane energy 2|p|²/m is under 0.01 eV. No transition at that point up to 3.0 eV higher has a mean Kane energy of 1 eV.", "The polarisations' onsets lie close together: their spread, from where one reaches 1 per μm to where all do, is 0.01 eV.", "Up to 10 eV, the mean ε₂, smoothed by 0.1 eV, has peaks of 0.19 at 4.4 eV, 0.34 at 6.0 eV, 1.3 at 8.5 eV and 1.7 at 9.1 eV.", "Sunlight (AM1.5G) offers 1.4 mA/cm² above the band gap of 3.10 eV, of which a film 500 nm thick on a mirror, with no reflection at its front, absorbs 0.2. With only the radiative loss of a perfect absorber with that gap, a film's efficiency would be 0.5%.", "The remaining notes are on the crystal's structure and ground state.", "The crystal's relaxation began in space group Fm-3m with 8 atoms in the primitive cell, and didn't keep that symmetry.", "The magnetic order is undecided, since the lowest states are too close to rank with confidence.", "The gap depends on the order: in r²SCAN+U and on the same k-points, another state, with opposed spins and no net moment, has a gap that is 0.06 eV wider."]}, "run_times": {"this_property": ["HSE06 single point with band energies (8 atoms, 48 k-points, bands at 3 k-points, spin-polarised): 19 s on 16 vCPUs (AMD EPYC).", "r²SCAN+U single point with independent-particle optics (8 atoms, 6×6×6 k-mesh, 82 bands, k·p interpolation between the k-points, spin-polarised): 65 s on 4 vCPUs (AMD EPYC).", "r²SCAN+U single point with independent-particle optics (8 atoms, 6×6×6 k-mesh, 1 k-point for the optics, 31 empty bands, spin-polarised): 32 s on 4 vCPUs (AMD EPYC).", "Together these used 12 vCPU-minutes."]}}